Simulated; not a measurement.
{"formula": "Rb2LiSbCl6", "space_group": "Fm-3m", "property": "refractive index and optical absorption", "method": {"name": "r²SCAN+rVV10 by independent particles, moved to HSE06's gap, without excitons, local fields, phonons or spin–orbit coupling", "program": "dft", "known_error": "In our tests on 54 crystals with direct gaps over 1.2 eV, it missed the refractive index measured below the gap by 3% on average, while Abbe numbers were about a quarter too high, and absorption near the edge was often only half the measured."}, "notes": ["The onsets share the error of HSE06's gap. In our tests on 31 oxides and halides of Zn, Cd, Ga, In, Ge, Sn or Sb, HSE06's gap was nearly always narrower than the measured one, by 0.55 eV on average.", "The remaining notes are on the crystal's structure and ground state.", "The gap of a halide in r²SCAN+rVV10 is typically 25 to 35% too narrow, by our tests.", "With spin–orbit coupling a gap in r²SCAN+rVV10 is usually too narrow, so it needn't be nearer the real one than the gap without."], "caution": "Some of these results are doubtful; see the notes after them.", "values": {"refractive_index_at_long_wavelengths": 1.89, "electronic_permittivity": 3.56, "refractive_index_at_589_nm": 1.95, "abbe_number": 18, "onset_of_direct_absorption_at_1_per_μm_eV": 4.19, "onset_above_band_gap_eV": 0.46, "onset_of_direct_absorption_at_10_per_μm_eV": 4.21, "direct_absorption_at_589_nm_per_μm": 0, "efficiency_of_an_ideal_solar_cell_0.5_μm_thick_by_direct_absorption_percent": 0.0}, "structure": {"cell": {"a": 10.284}, "sites": [["Rb", "8c", 0.25, 0.25, 0.25], ["Li", "4a", 0, 0, 0], ["Sb", "4b", 0.5, 0.5, 0.5], ["Cl", "24e", 0.2444, 0, 0]], "relaxed_in": "r²SCAN+rVV10", "starting_structure": "a calculated one from the Materials Project"}, "ground_state": {"method": "r²SCAN+rVV10", "program": "dft", "energy_above_hull_meV_per_atom": 17, "magnetic_order": "none"}, "notes_on_the_results": {"notes": ["Every transition is moved up by 0.53 eV, which makes the least direct gap 4.19 eV, as in HSE06. The band gap in HSE06 is 3.72 eV, and without phonons nothing is absorbed between the two.", "The transition across r²SCAN+rVV10's least direct gap, at L, is allowed: its Kane energy 2|p|²/m is 1.58 eV, as a mean over polarisations.", "Up to 11 eV, the mean ε₂, smoothed by 0.1 eV, has 5 peaks, of which the lowest in energy and the most prominent are 4.2 at 4.4 eV, 4.2 at 4.8 eV, 4.0 at 6.5 eV and 4.9 at 9.7 eV.", "Spin–orbit coupling, which is left out, narrows the least direct gap by 0.11 eV, and may move the onsets by as much."]}, "run_times": {"this_property": ["HSE06 single point with band energies, 2 runs (10 atoms, 3×3×3 k-mesh): 9 s (bands at 1 k-point) and 12 s (bands at 3 k-points) on 16 vCPUs (AMD EPYC).", "r²SCAN+rVV10 single point with independent-particle optics (10 atoms, 4×4×4 k-mesh, 88 bands, k·p interpolation between the k-points): 16 s on 4 vCPUs (AMD EPYC).", "r²SCAN+rVV10 single point with independent-particle optics (10 atoms, 4×4×4 k-mesh, 1 k-point for the optics, 25 empty bands): 11 s on 4 vCPUs (AMD EPYC).", "Together these used 7.4 vCPU-minutes."]}}